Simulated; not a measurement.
{"formula": "Sc4Te3Se", "space_group": "Cmmm", "property": "electric field gradients and quadrupole couplings", "method": {"name": "r²SCAN", "program": "dft", "known_error": "In our tests on 74 crystals, 83 quadrupole couplings of various elements lay typically 10% from the measured ones, and within 25% four times in five, though small ones can be far off."}, "notes": ["The gradients are for atoms at rest. Vzz is the tensor's principal value of largest size. A coupling is the size of eQVzz/h, for the isotope's tabulated quadrupole moment Q (Stone, IAEA, INDC(NDS)-0833, 2021). A site's number counts its element's sites in the structure's order.", "Spin–orbit coupling is left out, which can move the gradients at and beside Te. In our tests it moved some heavy elements' by next to nothing, and Bi's in Bi₂Se₃ by over half."], "caution": "Some of these results are doubtful; see the notes after them.", "structure": {"cell": {"a": 8.182, "b": 11.585, "c": 4.091}, "sites": [["Sc", "4g", 0.218, 0, 0], ["Sc", "4j", 0, 0.2301, 0.5], ["Te", "2c", 0.5, 0, 0.5], ["Te", "4e", 0.25, 0.25, 0], ["Se", "2d", 0, 0, 0.5]], "relaxed_in": "r²SCAN", "starting_structure": "a calculated one from the Alexandria database"}, "values": {"sites": {"Sc1": {"Vzz_1e21_V_per_m2": -0.41, "asymmetry": 0.17, "Vzz_axis": "along b (towards a neighbouring Te)", "isotope": "45Sc", "quadrupole_coupling_size_MHz": 2.16, "highest_NQR_line_MHz": 0.461}, "Sc2": {"Vzz_1e21_V_per_m2": 0.24, "asymmetry": 0.61, "Vzz_axis": "along a", "isotope": "45Sc", "quadrupole_coupling_size_MHz": 1.3, "highest_NQR_line_MHz": 0.267}, "Te1": {"Vzz_1e21_V_per_m2": -3.63, "asymmetry": 0.79}, "Te2": {"Vzz_1e21_V_per_m2": -4.27, "asymmetry": 0.77}, "Se": {"Vzz_1e21_V_per_m2": 2.06, "asymmetry": 0.03}}}, "ground_state": {"method": "r²SCAN", "program": "dft", "energy_above_hull_meV_per_atom": 73, "magnetic_order": "none"}, "notes_on_the_results": {"notes": ["At Sc1, a coarser mesh of k-points changes the gradient by 8%.", "At Sc2, a coarser mesh of k-points changes the gradient by 8%.", "At Te1, Te2 and Se, a coarser mesh of k-points may change the gradient by up to a quarter, or by 0.04 × 10²¹ V/m² where it is small."]}, "run_times": {"this_property": ["r²SCAN single point with electric field gradients, 2 runs (8 atoms): 14 s (960 k-points) and 23 s (2,000 k-points) on 16 vCPUs (AMD EPYC)."]}}